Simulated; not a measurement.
{"series": "Er on Li's site in different crystals", "what_changes": "the host, in order of its band gap", "about": "These values are gathered from the members' own records, and the series may have further members that aren't given here. A pair of members is compared in the methods that have both. The methods disagree on it if two put it in opposite orders, each by more than any stated margin, and it's otherwise too close to tell if one is within that margin. Signs are counted likewise. A percentage is null where the mean size is within the margin. Agreement between methods doesn't show that they're right.", "quantities": [{"quantity": "formation energy from the elements at 0 K, with the Fermi level in mid-gap, in eV", "methods_and_checks": ["The guest comes from its element at 0 K, and any atom that it replaces returns to its own, so no compound limits their chemical potentials. The Fermi level is in the middle of HSE06's gap, and each method has its own lowest charge there. The elements have r²SCAN's structures and magnetic orders in each method, but for weak moments and moves worth under 0.05 eV, and any change that r²SCAN found in a larger supercell is added in each. Unless it's noted otherwise, the r²SCAN and rev-vdW-DF2 values are VASP's, shifted by our DFT code's difference from it on single points in r²SCAN. The HSE06 value comes from the same code and supercells as its levels, with no dispersion forces. The rev-vdW-DF2 value comes from single points in VASP on r²SCAN's structures and spins, at each charge within 0.5 eV of the lowest in r²SCAN. HSE06's and rev-vdW-DF2's formation energies haven't been checked against measurements."], "members": [{"member": "LiNbO3 (R3c)", "note": "The 4f electrons of Er are held in the core, in the metal too, which may move all these values alike by some tenths of an eV. Its 4f electrons are held in the core.", "r²SCAN": -4.71, "HSE06": -4.65, "rev-vdW-DF2": -4.25}, {"member": "LiTaO3 (R3c)", "note": "The shift of VASP's values is 0.26 eV upwards. The 4f electrons of Er are held in the core, in the metal too, which may move all these values alike by some tenths of an eV. Its 4f electrons are held in the core.", "r²SCAN": -4.14, "HSE06": -4.12, "rev-vdW-DF2": -3.72}], "agreement": {"margin": 0.1, "all methods": {"on_each_member's_sign": {"agree": 2, "disagree": 0}, "on_each_pair's_order": {"agree": 1, "disagree": 0}}, "HSE06 against r²SCAN": {"on_each_member's_sign": {"agree": 2, "disagree": 0}, "on_each_pair's_order": {"agree": 1, "disagree": 0}, "mean_difference": 0.04, "mean_absolute_difference_as_percent_of_the_mean_size": 0.9, "mean_absolute_difference_in_changes_between_members_as_percent_of_their_mean_size": 7.0}, "rev-vdW-DF2 against r²SCAN": {"on_each_member's_sign": {"agree": 2, "disagree": 0}, "on_each_pair's_order": {"agree": 1, "disagree": 0}, "mean_difference": 0.44, "mean_absolute_difference_as_percent_of_the_mean_size": 9.9, "mean_absolute_difference_in_changes_between_members_as_percent_of_their_mean_size": 7.0}}}]}